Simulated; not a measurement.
{"series": "Loss of NMe2 from MMe(NMe2) as a radical, in the gas", "what_changes": "the central atom, M", "about": "These values are gathered from the members' own records, and the series may have further members that aren't given here. A pair of members is compared in the methods that have both. The methods disagree on it if two put it in opposite orders, each by more than any stated margin, and it's otherwise too close to tell if one is within that margin. Signs are counted likewise. A percentage is null where the mean size is within the margin. Agreement between methods doesn't show that they're right.", "quantities": [{"quantity": "the reaction's enthalpy at 298 K, in kJ/mol", "methods_and_checks": ["Single points, in Gaussian bases, on PBE0-D3(BJ) structures, with shared vibrational and spin–orbit terms. CCSD(T) is in a triple-zeta basis, with MP2's correction to quadruple zeta. A member may never have been made. The check that follows covers only the members that are marked as within it. On 36 measured main-group bond enthalpies (nearly all to H, halogens or alkyls, and none of them to Ga or In), ωB97M-V is off by a mean of 10 kJ/mol (3.1%), and passes the marks that were set beforehand."], "members": [{"member": "ZnMe(NMe2)", "ωB97M-V": 288.1, "PBE0-D3(BJ)": 273.2, "r²SCAN-D4": 268.3, "ωB97M(2)": 300.2, "CCSD(T)": 308.8}, {"member": "SeMe(NMe2)", "ωB97M-V": 196.4, "PBE0-D3(BJ)": 192.8, "r²SCAN-D4": 179.8, "ωB97M(2)": 210.4, "CCSD(T)": 205.6}, {"member": "TeMe(NMe2)", "note": "TeMe has a degenerate ground state, whose spin–orbit lowering (about 22 kJ/mol to first order) is treated only roughly, and may be missed in part or wholly. Every method shares that error.", "ωB97M-V": 165.1, "PBE0-D3(BJ)": 161.5, "r²SCAN-D4": 147.7, "ωB97M(2)": 179.1, "CCSD(T)": 176.1}], "agreement": {"margin": 4.0, "all methods": {"on_each_member's_sign": {"agree": 3, "disagree": 0}, "on_each_pair's_order": {"agree": 3, "disagree": 0}}, "PBE0-D3(BJ) against ωB97M-V": {"on_each_member's_sign": {"agree": 3, "disagree": 0}, "on_each_pair's_order": {"agree": 3, "disagree": 0}, "mean_difference": -7.37, "mean_absolute_difference_as_percent_of_the_mean_size": 3.4, "mean_absolute_difference_in_changes_between_members_as_percent_of_their_mean_size": 9.2}, "r²SCAN-D4 against ωB97M-V": {"on_each_member's_sign": {"agree": 3, "disagree": 0}, "on_each_pair's_order": {"agree": 3, "disagree": 0}, "mean_difference": -17.9, "mean_absolute_difference_as_percent_of_the_mean_size": 8.3, "mean_absolute_difference_in_changes_between_members_as_percent_of_their_mean_size": 2.6}, "ωB97M(2) against ωB97M-V": {"on_each_member's_sign": {"agree": 3, "disagree": 0}, "on_each_pair's_order": {"agree": 3, "disagree": 0}, "mean_difference": 13.4, "mean_absolute_difference_as_percent_of_the_mean_size": 6.2, "mean_absolute_difference_in_changes_between_members_as_percent_of_their_mean_size": 1.5}, "CCSD(T) against ωB97M-V": {"on_each_member's_sign": {"agree": 3, "disagree": 0}, "on_each_pair's_order": {"agree": 3, "disagree": 0}, "mean_difference": 13.6, "mean_absolute_difference_as_percent_of_the_mean_size": 6.3, "mean_absolute_difference_in_changes_between_members_as_percent_of_their_mean_size": 9.3}}}, {"quantity": "the length of the bond that breaks, in Å", "methods_and_checks": ["Relaxed in PBE0-D3(BJ), in the DFT code. On 33 measured gas-phase bond lengths, PBE0-D3(BJ) is off by a mean of 0.009 Å (0.5%), and passes the marks that were set beforehand."], "members": [{"member": "ZnMe(NMe2)", "PBE0-D3(BJ)": 1.806}, {"member": "SeMe(NMe2)", "PBE0-D3(BJ)": 1.839}, {"member": "TeMe(NMe2)", "PBE0-D3(BJ)": 2.018}]}]}